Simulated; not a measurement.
{"material": "amorphous Bi₅₀Pb₅₀ oxide", "nominal_atomic_percent": {"Bi": 22.22, "O": 55.56, "Pb": 22.22}, "how_its_cells_were_made": "The learned potential PET-MAD-S 1.6 cooled 6 melts of about 99 atoms (starting temperature 3900 to 4500 K) at 85 to 98 K/ps, with its pressure corrected to DFT's, to 45% of their starting temperature, and then to 300 K in a few ps. VASP, in r²SCAN+rVV10 without spin, then relaxed each glass's atoms and volume at 0 K. Springs kept the hot anions from pairing. So fast a quench leaves more disorder than a real glass has, and the composition may really crystallise or unmix.", "cell": "Number 5 of 6. One cell's values scatter about the glass's.", "atoms_in_the_cell": {"Bi": 22, "O": 55, "Pb": 22}, "structure": {"method": "A learned potential's quench, last relaxed in r²SCAN+rVV10 by our DFT code.", "cubic_cell_side_angstrom": 12.511, "positions_angstrom": {"Bi": [[10.19, 7.39, 7.53], [11.25, 1.61, 8.14], [1.85, 0.63, 9.57], [9.85, 11.56, 1.6], [2.11, 2.2, 1.91], [7.24, 5.61, 8.94], [7.55, 8.87, 10.57], [7.11, 9.69, 6.8], [6.83, 6.32, 5.14], [9.39, 4.17, 5.77], [5.35, 3.24, 4.88], [9.97, 11.15, 5.95], [3.98, 12.08, 6.36], [3.76, 5.82, 7.8], [7.74, 0.69, 7.53], [11.82, 2.8, 12.09], [1.87, 2.74, 6.15], [4.42, 1.32, 11.6], [9.85, 5.59, 11.27], [10.88, 8.69, 3.62], [2.24, 8.71, 1.73], [5.27, 2.71, 8.49]], "O": [[8.29, 5.92, 6.75], [5.55, 11.66, 7.7], [2.46, 5.87, 9.6], [6.36, 10.56, 10.83], [7.51, 3.49, 8.62], [9.16, 1.09, 9.0], [5.33, 4.94, 6.41], [0.14, 10.58, 10.23], [2.3, 1.67, 12.4], [11.4, 12.01, 7.85], [10.72, 3.93, 10.33], [5.69, 0.33, 5.02], [3.79, 12.01, 10.87], [11.29, 11.45, 0.13], [3.48, 2.1, 9.81], [0.98, 8.92, 0.08], [3.9, 9.01, 0.18], [8.39, 11.17, 7.6], [10.13, 1.39, 1.78], [5.34, 5.04, 3.5], [10.79, 6.82, 2.65], [7.91, 7.69, 3.61], [7.9, 4.89, 10.97], [1.01, 1.88, 8.03], [4.84, 4.65, 9.22], [9.04, 8.85, 6.49], [2.69, 11.83, 8.13], [6.87, 8.69, 8.61], [7.75, 4.58, 4.46], [9.84, 9.26, 1.89], [3.64, 1.66, 6.53], [2.4, 10.74, 2.06], [11.7, 1.14, 10.12], [6.06, 7.49, 10.97], [10.96, 8.97, 8.82], [8.16, 10.9, 4.73], [9.22, 6.6, 9.28], [0.8, 4.25, 11.4], [6.71, 9.04, 1.15], [10.97, 11.49, 3.42], [6.11, 1.75, 10.19], [2.35, 4.41, 7.25], [0.08, 6.94, 10.8], [6.57, 11.73, 2.46], [9.31, 0.71, 6.06], [10.28, 3.69, 3.68], [0.35, 9.14, 3.04], [10.43, 4.23, 0.5], [3.27, 4.21, 1.59], [0.67, 0.36, 2.13], [2.68, 6.54, 12.34], [10.86, 5.62, 5.59], [3.25, 3.5, 4.5], [0.27, 3.16, 1.74], [5.54, 2.23, 2.79]], "Pb": [[5.3, 7.3, 0.47], [8.24, 2.53, 10.62], [6.54, 9.57, 3.37], [0.23, 10.13, 8.11], [3.13, 5.43, 3.41], [8.98, 3.32, 1.94], [2.31, 8.09, 10.8], [11.61, 1.56, 3.37], [7.72, 0.49, 3.95], [8.69, 7.34, 1.62], [4.52, 10.45, 9.39], [11.44, 8.87, 11.24], [5.54, 3.98, 1.47], [3.2, 4.54, 11.31], [10.52, 11.74, 10.26], [1.08, 11.63, 0.14], [0.54, 6.05, 0.37], [11.92, 5.21, 3.68], [4.65, 0.2, 3.02], [5.36, 10.77, 0.32], [0.9, 11.26, 3.71], [0.32, 5.19, 9.31]]}}, "density": {"method": "The volume that VASP's r²SCAN+rVV10 gave after the learned potential's quench.", "known_error": "It was 4% from the measured density (root mean square) in 45 oxide glasses and dense films.", "g_per_cm3": 8.51}, "thermal_conductivity": {"method": "Calculated by the harmonic theory of Allen and Feldman, in r²SCAN+rVV10 without spin, by our plane-wave PAW DFT code. That relaxed the cell's atoms again at its volume, to 0.003 eV/Å, and found its force constants by perturbation theory, at 500 eV and Γ. They were interpolated to 4×4×4 wavevectors, with the long-ranged forces of the Born charges. A mode's diffusivity sums its couplings to the others by the heat flux, and we gave that sum's delta function a Gaussian's standard deviation of 0.64 meV, which is four spacings of the lower half of the modes. The modes have Bose–Einstein statistics, and the structure is frozen at every temperature. Anharmonicity, the long free paths of sound waves, any electrons' heat and a film's interfaces are left out.", "known_error": "It usually reads low, and it failed its check on films. For about 55 bulk oxide glasses at room temperature, it gave a median 0.8 of the measured value, and 0.65 to 1.1 for eight in ten. About a quarter of those were measured as diffusivities, which we multiplied by our own heat capacities. For 19 oxide and nitride films the median was 0.8 too, but that range was 0.5 to 1.6, and it predicted the changes between one laboratory's films no better than assuming none. In–Zn and In–Ga–Zn oxides read 0.45 to 0.75, and no oxide of Hf or Zr could be checked. Other temperatures are nearly unchecked, and the cold values can be much lower still, as Si₃N₄'s was at 100 K.", "cautions": ["Some of these results are doubtful; see the notes after them."], "at_300_k_w_per_m_k": 0.391, "along_x_y_and_z_at_300_k_w_per_m_k": [0.397, 0.406, 0.37], "by_temperature_w_per_m_k": {"100 K": 0.226, "150 K": 0.293, "200 K": 0.34, "250 K": 0.37, "300 K": 0.391, "400 K": 0.415, "500 K": 0.427, "600 K": 0.435}, "notes_on_the_results": {"cautions": ["In this cell, some interpolated modes away from Γ are imaginary, and are left out."]}}, "dielectric_response": {"method": "Perturbation theory in r²SCAN+rVV10 by our DFT code, on a shifted 2×2×2 mesh, with the ions' part from the harmonic modes at Γ. One soft mode can dominate that part in a cell.", "known_error": "These weren't themselves checked against measurements. In 356 oxide cells both constants were a median 2% above those of a method in VASP, whose static constant erred by about 25% against measured oxides. That one was 1.6 to 1.8 times too high for five of nine films with much La or Zr, and only 0.4 to 0.6 of the four highest measured constants, those of Nb₂O₅, SrTa₂O₆, LaLuO₃ and a bismuth borate.", "electronic_dielectric_constant": 5.46, "static_dielectric_constant": 31.1, "mean_born_charges_e": {"Bi": 3.76, "O": -2.63, "Pb": 2.81}}, "run_times": ["r²SCAN+rVV10 relaxation, perturbation theory with a field and Allen–Feldman sums in our DFT code (99 atoms): 1,032 s on 16 vCPUs (AMD EPYC)."]}